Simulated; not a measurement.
{"formula": "Ba0.246Ca0.754O", "space_group": "Fm-3m", "property": "random alloy", "of": {"alloy": "Ba1-xCaxO", "x": 0.754}, "method": {"name": "r²SCAN on a special quasirandom cell of 130 atoms, at 0 K and without the entropy of mixing; the gap is HSE06's without spin–orbit coupling, self-consistent on one k-point, plus what a dense mesh adds in the end members, and with degenerate band edges averaged", "program": "The DFT code, and icet 4.0 for the arrangement", "known_error": "In our tests on four oxides of alkali or alkaline-earth metals to which it gave over 4 eV, HSE06 was 1.0 to 1.7 eV narrower than the measured band gap."}, "notes": ["The gap with spin–orbit coupling is HSE06's, less the 0.02 eV that the coupling takes from the end members' gaps in r²SCAN, in proportion.", "That figure is of the gap at X, which is 3.32 eV in BaO and 5.73 in CaO.", "The distances are means over each shared site's 6 nearest atoms.", "The formation energy is relative to bcc Ba, fcc Ca and O₂ molecules.", "Our list of phases has no other structure of this formula, so none was compared.", "In hindsight, the tests on four oxides probably overstate HSE06's error by about a fifth, since for Li₂O and CaO they set its indirect gap against a measured one that is probably direct. With its direct gaps for those two, HSE06 is about 0.8 to 1.35 eV too narrow."], "caution": "Some of these results are doubtful; see the notes after them.", "values": {"band_gap_eV": 4.24, "band_gap_with_spin_orbit_eV": 4.22, "gap_type": null, "bowing_at_this_x_eV": null, "end_members_gaps_in_this_structure_eV": {"BaO": 3.32, "CaO": 5.31}, "mixing_energy_meV_per_atom": 92.8, "interaction_parameter_eV_per_shared_site": 1.0, "formation_energy_eV_per_atom": -3.013, "density_g_per_cm3": 4.24, "volume_Å3_per_atom": 15.66, "volume_above_vegards_law_percent": 1.5, "mean_nearest_neighbour_distances_Å": {"Ba–O": 2.64, "Ca–O": 2.46}}, "structure": {"cell": {"a": 5.004}, "sites": [[{"Ba": 0.246, "Ca": 0.754}, "4a", 0, 0, 0], ["O", "4b", 0.5, 0.5, 0.5]], "relaxed_in": "r²SCAN", "starting_structure": "one between the relaxed BaO and CaO, both begun in the structure of BaO, which is a measured one from the Crystallography Open Database"}, "ground_state": {"method": "r²SCAN", "program": "dft", "energy_above_hull_meV_per_atom": 93}, "notes_on_the_results": {"notes": ["The valence top has only 7% of its weight at X, unlike an end member's, so the gap counts as neither direct nor indirect. It may be narrower in a larger cell.", "The bowing has no value, since a band edge is unlike the end members'. Taken as they stand, the gaps would give 4.83 eV.", "The structure is the supercell's average, in BaO's symmetry, and the atoms lie up to 0.41 Å from its sites. A learned potential took the relaxation's first steps, and DFT finished it."]}, "run_times": {"this_property": ["The learned potential PET-MAD, first guess at the structure, which DFT may not use, 2 runs (2 atoms): 9 to 11 s each on 4 vCPUs (AMD EPYC).", "r²SCAN single point, 6 runs (2 atoms): from 4 s (6×6×6 k-mesh, spin-polarised) to 7 s (520 k-points) on 4 vCPUs, summing to 30 s.", "r²SCAN relaxation, 2 runs (2 atoms, 4 steps): 5 s (6×6×6 k-mesh) and 5 s (7×7×7 k-mesh) on 4 vCPUs.", "r²SCAN relaxation (130 atoms, 2×2×2 k-mesh, 6 steps): 3.1 min on 16 vCPUs (AMD EPYC).", "r²SCAN single point with band energies, 7 runs (2 atoms): from 4 s (6×6×6 k-mesh, bands at 17 k-points) to 5 s (7×7×7 k-mesh, bands at 73 k-points) on 4 vCPUs, summing to 30 s.", "r²SCAN single point with band energies (130 atoms, 1 k-point, bands at 4 k-points): 44 s on 16 vCPUs (AMD EPYC).", "The learned potential PET-MAD, relaxations of the shaken end members, with the choice of their supercell (130 atoms): 63 s on 4 vCPUs (AMD EPYC).", "HSE06 single point with band energies, 4 runs (2 atoms, bands at 2 k-points): from 6 s (6×6×6 k-mesh) to 8 s (65 k-points) on 16 vCPUs (AMD EPYC), summing to 26 s.", "icet and the learned potential PET-MAD, search for a special quasirandom structure, and its relaxation to start DFT from (130 atoms): 2.1 min on 4 vCPUs (AMD EPYC).", "r²SCAN+SOC single point with band energies, 2 runs (2 atoms, 65 k-points, bands at 2 k-points): 6 s each on 4 vCPUs (AMD EPYC).", "HSE06 single point with unfolded bands (130 atoms, 1 k-point, bands at 2 k-points): 21 min on 32 vCPUs (AMD EPYC).", "Together these used 13 vCPU-hours.", "Its runs, timed or not, include those on its pure end members."]}}